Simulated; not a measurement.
{"formula": "HfCuZn2", "space_group": "Cmcm", "property": "optical response and colour of a metal", "method": {"name": "r²SCAN", "program": "dft", "known_error": "In our tests on 21 metals, its reflectance near 633 nm missed the measured one by 4 percentage points in the median, but by 19 to 28 in copper, TiN and AuAl₂, and in an earlier test by 38 in VN."}, "notes": ["The spectrum is that of independent particles, without local fields or spin–orbit coupling. The free electrons' damping isn't calculated, but taken as 0.1 eV. The transitions between bands are smeared by 0.1 eV, and their lifetimes, which would smooth peaks and dips, are left out.", "A reflectance is a flat surface's at normal incidence, and the colour is that of its mirror reflection in daylight. They and ε are means over polarisations. The film is free-standing and has that mean ε, and the sunlight is AM1.5G. The sphere is far smaller than the wavelength, and a value for a range is a mean over photon energy. The dip is the lowest clear local minimum from 390 to 750 nm, and its place is only rough.", "r²SCAN puts the filled d bands of Cu too high, so any transitions from them begin too low, in a true metal by some tenths of an eV.", "The lowest plasmon is taken as the first energy at which ε₁ rises through zero with an ε₂ under 2, or under 5 if that zero is sharp. The strongest peak of energy loss can lie far higher. Over 8 eV ε₁ often grazes zero, so the plasmon can be many eV wide, and another zero could have counted. Its energy hasn't been tested against measurement."], "structure": {"cell": {"a": 3.071, "b": 18.999, "c": 4.197}, "sites": [["Hf", "4c", 0, 0.102, 0.25], ["Cu", "4c", 0, 0.3403, 0.25], ["Zn", "4c", 0, 0.4677, 0.25], ["Zn", "4c", 0, 0.7344, 0.25]], "relaxed_in": "r²SCAN", "starting_structure": "a calculated one from the Alexandria database"}, "values": {"unscreened_plasma_energy_of_free_electrons_eV": 4.95, "least_unscreened_plasma_energy_over_polarisations_eV": 3.38, "polarisation_of_plasmon_and_onset": "along a", "lowest_plasmon_eV": 14.67, "interband_onset_eV": null, "reflectance_percent": {"450 nm": 43, "550 nm": 49, "633 nm": 54, "650 nm": 55}, "permittivity_at_633_nm": {"ε1": -3.5, "ε2": 13}, "dip_in_reflectance": {"wavelength_nm": 480, "reflectance_percent": 42}, "interband_ε2": {"0.5 eV": 65, "0.75 eV": 34, "1 eV": 30, "1.25 eV": 26, "1.5 eV": 21, "2 eV": 13, "3 eV": 13, "5 eV": 8.6}, "plasmonic_quality_−ε1/ε2_at_633_nm": 0.26, "colour_CIELAB": {"L*": 75, "a*": 4, "b*": 6, "C*": 7}, "sunlight_absorbed_by_an_opaque_piece_percent": 41, "daylight_through_a_10_nm_film_percent": 36, "width_of_hyperbolic_range_eV": 0.0, "absorption_of_a_small_sphere_in_water_um2_per_um3": {"400 to 700 nm": 18, "700 to 1350 nm": 5.8}, "mean_interband_ε2_from_800_to_2500_nm": 32}, "ground_state": {"method": "r²SCAN", "program": "dft", "energy_above_hull_meV_per_atom": 51, "magnetic_order": "none"}, "notes_on_the_results": {"notes": ["The free electrons' plasma energy is 4.95 eV (6.3 along a, 3.4 along b and 4.7 along c). The plasmon is given for light polarised along a, where the crystal conducts best. With the transitions between bands, the lowest plasmon lies at 14.67 eV, where that polarisation's ε₁ rises through zero and ε₂, with the free electrons' part, is 0.72.", "Up to 8 eV, the mean ε₂ of the transitions between bands has a local peak of 15 at 3.4 eV. For light polarised along a, the ε₂ of the transitions between bands is already over 1 at 0.3 eV, the lowest energy that is looked at, so no onset is given. A clear window, in which it stays under 1 just above the plasmon, is looked for only where the plasmon lies under 5 eV.", "At 633 nm, by axis, ε is −12 + 14i along a, 2.7 + 15i along b and −1.2 + 11i along c. Depending on the polarisation, it reflects 69% along a, 46% along b and 46% along c, a contrast of 23 points.", "The absorption of a small sphere of it in water has no strong, clear peak between 0.5 and 5 eV, but rises to 54 μm² per μm³ by 5 eV. The sphere's plasmon needs ε₁ near −3.5 and a small ε₂.", "From 1.67 eV to 3.63 eV, ε₁ is negative for one polarisation and positive for another, and that is the widest of several such stretches. But to count as hyperbolic it has to be larger in size than ε₂ in both, and no such range is 0.05 eV wide. Within that stretch it comes nearest at 2.48 eV, where ε is −4.2 + 8.8i along a, 4.6 + 12i along b and 4.9 + 10i along c."]}, "run_times": {"this_property": ["r²SCAN single point with independent-particle optics (8 atoms, 560 k-points, 280-point k-mesh for the optics, 120 bands, k·p interpolation between the k-points): 2.2 min on 4 vCPUs (Intel Xeon)."]}}